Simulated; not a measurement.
{"formula": "Ca3Pt2Zn2P4", "space_group": "P-3m1", "property": "relaxed structure and formation energy", "method": {"name": "r²SCAN", "program": "our DFT code", "known_error": "On compounds other than oxides and halides in our tests, it missed measured formation enthalpies by 0.06 eV per atom and volumes by 1.6% on average. Its competing phases and elements may have used any of our builds. Put on one zero, their energies agreed within 0.13 meV per atom in nine of ten, but about one magnetic run in fifty ended in another state."}, "notes": ["A learned potential took the relaxation's first steps, and DFT finished it. No distortion of lower symmetry was looked for, except any that an order of spins or orbitals brings, so the crystal may be unstable against one.", "The values with spin–orbit coupling rest on a further run, with no atom moved. All the others leave it out. In our tests on six compounds, our DFT code and VASP differed by 0.01 eV per atom on average in the coupling's effect on the formation energy.", "The hull is built from a list of measured and predicted phases of these elements, in the same method. Most of those were relaxed by a learned potential and then loosely by DFT, which in a few left the potential's cell as it was.", "In our tests the cohesive energies of 22 transition metals missed by 0.4 eV per atom on average, and a compound carries its elements' errors in proportion.", "The states at the Fermi level are averaged over about 0.1 eV.", "A label such as Ca1 counts that element's sites, in the structure's order.", "Our list of phases has no other structure of this formula, so none was compared."], "structure": {"cell": {"a": 4.026, "c": 15.33}, "sites": [["Ca", "1a", 0, 0, 0], ["Ca", "2c", 0, 0, 0.2773], ["Pt", "2d", "1/3", "2/3", 0.1372], ["Zn", "2d", "1/3", "2/3", 0.5591], ["P", "2d", "1/3", "2/3", 0.3953], ["P", "2d", "1/3", "2/3", 0.8587]], "relaxed_in": "r²SCAN", "before_relaxation": {"source": "a calculated one, made by putting other elements into a structure from the Materials Project or the Crystallography Open Database and relaxing it with the learned potential PET-OMat", "space_group": "P-3m1", "cell": {"a": 4.065, "c": 15.299}, "sites": [["Ca", "1a", 0, 0, 0], ["Ca", "2c", 0, 0, 0.2746], ["Pt", "2d", "1/3", "2/3", 0.1376], ["Zn", "2d", "1/3", "2/3", 0.5596], ["P", "2d", "1/3", "2/3", 0.3944], ["P", "2d", "1/3", "2/3", 0.8598]]}}, "values": {"formation_energy_eV_per_atom": -1.066, "energy_above_hull_meV_per_atom": 23, "cohesive_energy_eV_per_atom": 4.17, "band_gap_eV": 0.0, "states_at_fermi_level_per_eV_per_atom": 0.23, "unenhanced_sommerfeld_coefficient_mJ_per_K2_per_mol_of_atoms": 0.55, "density_g_per_cm3": 5.9, "volume_Å3_per_atom": 19.56, "magnetic_order": "none", "formation_energy_with_spin_orbit_eV_per_atom": -1.055, "band_gap_with_spin_orbit_eV": 0.0, "states_at_fermi_level_with_spin_orbit_per_eV_per_atom": 0.24, "dimensions_of_bonding": 3, "is_polar": false, "nearest_neighbours_Å": {"Pt–P": 2.33, "Zn–P": 2.43, "Ca–P": 2.94, "Ca–Pt": 3.13}, "neighbours": {"Ca1": "6 Pt at 3.13 Å and 6 P at 3.18 Å [CaP₆ octahedron, angles 79 to 101°]", "Ca2": "6 P (3 at 2.94 and 3 at 3.12 Å) [CaP₆ octahedron, angles 80 to 97°]", "Pt": "3 P at 2.33 Å and 6 Ca (3 at 3.13 and 3 at 3.17 Å) [PtP₃ trigonal plane]", "Zn": "4 P (3 at 2.43 and 1 at 2.51 Å) and 3 Zn at 2.95 Å [ZnP₄ tetrahedron]", "P1": "4 Zn (3 at 2.43 and 1 at 2.51 Å) and 3 Ca at 2.94 Å", "P2": "3 Pt at 2.33 Å and 6 Ca (3 at 3.12 and 3 at 3.18 Å)"}, "shortest_distances_of_other_pairs_Å": {"Ca–Zn": 3.42}, "lowest_mixture_of_other_formulas": [{"formula": "CaPtP", "space_group": "Pmc2_1", "share_of_atoms": 0.545, "formation_energy_eV_per_atom": -1.29, "structure_is_from": "the Materials Project"}, {"formula": "CaZn2P2", "space_group": "P-3m1", "share_of_atoms": 0.455, "formation_energy_eV_per_atom": -0.847, "structure_is_from": "the Materials Project"}], "energy_above_that_mixture_meV_per_atom": 23}, "notes_on_the_results": {"notes": ["Through its 6 P, Ca1 shares faces with 2 Ca, edges with 6 Ca and 6 Pt, and corners with 12 Ca (Ca–P–Ca 137°) and 6 Pt. Through its 6 P, Ca2 shares a face with 1 Ca, edges with 6 Ca, 3 Pt and 3 Zn, and corners with 6 Ca (Ca–P–Ca 137°), 3 Pt and 6 Zn. Through its 3 P, Pt shares edges with 6 Ca, and corners with 6 Ca and 6 Pt (Pt–P–Pt 120°). Through its 4 P, Zn shares edges with 3 Ca and 3 Zn, and corners with 6 Ca and 6 Zn (Zn–P–Zn 112°).", "The formation energy is relative to fcc Ca, fcc Pt, hcp Zn and black P (measured enthalpies usually start from red P or else from white P, which lies higher).", "No lower state came from starting with parallel or opposed spins."]}, "run_times": {"relaxation_and_ground_state": ["Our DFT code, r²SCAN single point, 9 runs (11 atoms): from 8 s (225 k-points, light settings) to 24 s (225 k-points, spin-polarised, light settings) on 4 vCPUs (AMD EPYC), summing to 2.2 min.", "Our DFT code, r²SCAN single point, 3 runs (22 atoms, spin-polarised, light settings): from 11 s (144 k-points) to 18 s (150 k-points) on 16 vCPUs (AMD EPYC), summing to 46 s.", "Our DFT code, r²SCAN relaxation (11 atoms, 225 k-points, 5 steps): 9 s on 16 vCPUs (AMD EPYC).", "Our DFT code, r²SCAN single point with band energies (11 atoms, 225 k-points, bands at 155 k-points): 10 s on 16 vCPUs (AMD EPYC).", "Our DFT code, r²SCAN single point with density of states (11 atoms, 98 k-points, 784-point k-mesh for the density of states): 9 s on 16 vCPUs (AMD EPYC).", "Our DFT code, r²SCAN+SOC single point with density of states (11 atoms, 98 k-points, 784-point k-mesh for the density of states): 23 s on 16 vCPUs (AMD EPYC).", "Together these used 35 vCPU-minutes."]}}